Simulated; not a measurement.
{"formula": "Nb3RhIr2", "space_group": "P4/mmm", "property": "Bader charges", "method": {"name": "r²SCAN, with Bader's analysis of the density", "program": "our DFT code", "known_error": "In our tests on over 100 crystals, our DFT code's and VASP's mean charges of an element differed by 0.01 e in the median, and by about 0.3 e at most, in perchlorates, where our DFT code's match a calculation with all the electrons."}, "notes": ["Sites are numbered by element in the order of the structure's list, and are given only where an element's atoms differ by 0.05 e or more.", "A Bader charge is not an oxidation state: in a salt it's usually smaller, and in an alloy it also counts how the atoms share the space.", "Our own script averages the atoms' charges, and gives any maximum of the density on a bond between two like atoms of a non-metal or metalloid to those atoms.", "Electrons between the atoms, as in an electride, count as an atom's unless the density has a maximum there.", "The values leave out spin–orbit coupling."], "values": {"mean_charges_e": {"Nb": 1.16, "Rh": -1.04, "Ir": -1.22}, "charges_of_unlike_sites_e": {"Nb1": 1.21, "Nb2": 1.14}, "mean_basin_volumes_Å3": {"Nb": 13.0, "Rh": 17.8, "Ir": 19.0}}, "structure": {"cell": {"a": 2.857, "c": 11.59}, "sites": [["Nb", "1a", 0, 0, 0], ["Nb", "2g", 0, 0, 0.3337], ["Rh", "1d", 0.5, 0.5, 0.5], ["Ir", "2h", 0.5, 0.5, 0.1682]], "relaxed_in": "r²SCAN", "starting_structure": "a calculated one from the Alexandria database"}, "ground_state": {"method": "r²SCAN", "program": "our DFT code", "energy_above_hull_meV_per_atom": 21, "magnetic_order": "none"}, "run_times": {"this_property": ["Our DFT code, r²SCAN single point with Bader charges (6 atoms, 864 k-points): 14 s on 4 vCPUs (AMD EPYC)."]}}